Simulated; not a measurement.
{"subject": "Diffusion of one Pd adatom at an A step (with a square microfacet) of Au(111)", "series": ["Adatoms at an A step (with a square microfacet) of Au(111), in which the adatom changes", "Pd adatoms at an A step (with a square microfacet) of metals' close-packed faces, in which the substrate's metal changes"], "substrate": "The cell has Au₈₀ and one adatom, in 11.60 × 11.96 Å at 90°, and is 24.9 Å high. It was cut from the fcc crystal (a = 4.101 Å in r²SCAN+rVV10), with close-packed rows along x, and its lowest 40 atoms are held. The slab is the vicinal (3 2 2) face, whose straight steps have no kinks and lie only four or five rows apart. The clean slab was relaxed in each semilocal method, also from one random shake, which found nothing lower by over 0.02 eV. No other reconstruction was tried, whatever the real face does.", "method": {"r²SCAN+rVV10": "Plane-wave PAW in the DFT code, with a cutoff of 450 eV (the middle of a smooth one), 3 × 3 k-points centred on Γ, Gaussian smearing of 0.15 eV extrapolated to zero, and a dipole correction. Sites and saddles were run without spin, unless a test of each found a lower magnetic state. Each site and saddle is converged to 0.03 eV/Å on DFT's own forces, and each saddle's DFT curvature along its path is negative or nearly zero, unless a doubt says otherwise. Forces had an SCF tolerance of 1e-6 eV an atom, which is looser than the default. Each energy had the default, and the program's search for lower electronic states.", "PBEsol": "Converged in the same way at its own lattice constant (-0.4%), with a cutoff of 420 eV. r²SCAN+rVV10's points didn't give its barriers, so it had a search of its own, from those paths.", "RPBE": "Converged in the same way at its own lattice constant (+2.4%), with a cutoff of 420 eV. Its points began at r²SCAN+rVV10's, and it had no search of its own for other sites or paths.", "search": "The learned potential PET-MAD-S v1.6.0, corrected to this case's 31 r²SCAN+rVV10 points, proposed the structures. From 18 unlike places it found 6 sites and traced 5 paths between sites, and 3 exchanges with one surface atom, of which DFT followed the lowest if it came within about 0.6 eV of the hops. Every energy here is DFT's, but which sites a saddle joins, and the stability of each point in other directions, rest on that corrected potential.", "left_out": "The energies have no zero-point or thermal part, and no spin–orbit coupling. The cell is neutral, and the surface has no defects but those named."}, "known_errors": ["Against 5 measured barriers along steps, r²SCAN+rVV10's median error is 35% (0.27 eV), and against 10 measured Ehrlich–Schwoebel barriers it is 0.15 eV (120% of their mean size), with 0.68 eV the worst. PBEsol's are 39% and 136%, and RPBE's 30% and 98%. Always guessing the median measured value would err by 18% and 0.05 eV (44%), so both miss our marks. It was noticed afterwards that one measured descent probably counts from a trap at the step's brink. Counted so, r²SCAN+rVV10's median error falls to 0.10 eV (85%), which still misses. Real steps have kinks, at which descent can be easier. On flat faces, mostly of metals, r²SCAN+rVV10's barriers have a median error of 26% against 87 measurements, which misses our mark of 20%.", "Against 26 measured adsorption energies of metal atoms, nearly all on metals, r²SCAN+rVV10's median error is 26% (0.53 eV; always guessing the measured median gives 15%), and it binds too strongly in 21. That misses our mark of 10%.", "A harder search from other starts, begun on another potential, was made for 7 random cases of this sort (1 slower one had not ended, and may do worse). It changed none of 27 barriers by over 0.03 eV, and 1 more had a value in only one of the searches. Rearranged structures are only met by chance, and it met one over 0.1 eV below the usual search's lowest in none of those cases.", "In 4 random cases at steps, one more layer with a finer k-mesh and more vacuum changed barriers by a mean of 0.02 eV (4% of their mean size) and at most 0.05 eV, and adsorption energies by a mean of 0.01 eV (1% or less of their mean size) and at most 0.01 eV. It changed one case's Ehrlich–Schwoebel barriers by more, from +0.09 to -0.06 eV by a hop, and from -0.07 to -0.16 by exchange. Wider terraces weren't tried. "], "meanings": "An adsorption energy is from the clean slab and the free atom, and is negative where the atom binds. The terrace's hop runs along the step, between the first and second rows behind the edge's own. A barrier for descending counts from the lowest site at the brink, or from the terrace's if the brink has none. An Ehrlich–Schwoebel barrier is the descent's saddle less that of the terrace's hop. In an exchange the adatom takes the place of an atom of the edge, and pushes it out to the step's foot. Exchange on the terrace and along the foot isn't covered, though on some (100) faces it is the terrace's easier move.", "energies_eV": {"barrier for hopping on the terrace": {"r²SCAN+rVV10": 0.149, "PBEsol": 0.142, "RPBE": 0.136}, "barrier for hopping along the step's foot": {"r²SCAN+rVV10": 0.592, "PBEsol": 0.649, "RPBE": 0.519}, "barrier for descending by a hop": {"r²SCAN+rVV10": 0.587, "PBEsol": 0.599, "RPBE": 0.447}, "barrier for descending by exchange": {"r²SCAN+rVV10": 0.17, "PBEsol": 0.221, "RPBE": 0.139}, "energy at the step's foot, from the terrace": {"RPBE": -0.648}, "adsorption energy at the step's foot": {"r²SCAN+rVV10": -4.077, "PBEsol": -4.021, "RPBE": -2.796}}, "agreement_between_methods": ["The barrier for hopping along the step's foot spans 0.130 eV among these 3 methods, or 22% of their mean size.", "The adsorption energy at the step's foot spans 1.281 eV among these 3 methods, or 35% of their mean size.", "Of descent by a hop and descent by exchange, descent by exchange is lower in r²SCAN+rVV10, PBEsol and RPBE.", "They agree on the sign of each energy that more than one of them gives."], "rates_per_second": {"about": "At 25, 100, 250 and 400 °C, for crossing one copy of that saddle from the site that its barrier counts from, by transition-state theory with no tunnelling or recrossing. Every method takes r²SCAN+rVV10's prefactors, which treat the adatom alone, on a held slab, as a quantum harmonic oscillator. The prefactors haven't been checked against measurements, and an error of 0.1 eV in a barrier changes a rate 49-fold at 25 °C and 5.6-fold at 400 °C.", "hopping on the terrace": {"prefactor": "1.4e12, 1.4e12, 1.4e12, 1.4e12 (from vibrations of 1.4, 3.3 and 4.8 THz at the site, and 3.3 and 4.7 THz across the saddle)", "note": "The barrier is under 3 kT from 400 °C in r²SCAN+rVV10, PBEsol and RPBE. The motion is then no longer by separate hops, and the rate is only a scale.", "r²SCAN+rVV10": "4.4e9, 1.4e10, 5.3e10, 1.1e11", "PBEsol": "5.7e9, 1.7e10, 6.2e10, 1.2e11", "RPBE": "7.3e9, 2.1e10, 7.1e10, 1.4e11", "fastest_over_slowest": "1.7, 1.5, 1.3, 1.3"}, "hopping along the step's foot": {"prefactor": "3.8e12, 3.8e12, 3.7e12, 3.7e12 (from vibrations of 3.4, 3.4 and 4.1 THz at the site, and 2.8 and 4.7 THz across the saddle)", "r²SCAN+rVV10": "3.7e2, 3.8e4, 7.4e6, 1.4e8", "PBEsol": "4.0e1, 6.4e3, 2.1e6, 5.2e7", "RPBE": "6.4e3, 3.7e5, 3.7e7, 4.9e8", "fastest_over_slowest": "1.6e2, 57, 18, 9.4"}, "descending by a hop": {"prefactor": "2.3e12, 2.3e12, 2.3e12, 2.3e12 (from vibrations of 2.7, 2.9 and 4.8 THz at the site, and 3.7 and 4.6 THz across the saddle)", "r²SCAN+rVV10": "2.7e2, 2.7e4, 5.0e6, 9.1e7", "PBEsol": "1.7e2, 1.8e4, 3.8e6, 7.4e7", "RPBE": "6.3e4, 2.1e6, 1.1e8, 1.0e9", "fastest_over_slowest": "3.7e2, 1.1e2, 29, 14"}, "descending by exchange": {"prefactor": "1.4e12, 1.4e12, 1.4e12, 1.4e12 (assumed to be that for hopping on the terrace, so these rates may be tenfold off or more)", "note": "The barrier is under 3 kT from 400 °C in r²SCAN+rVV10 and RPBE. The motion is then no longer by separate hops, and the rate is only a scale.", "r²SCAN+rVV10": "1.9e9, 7.3e9, 3.3e10, 7.7e10", "PBEsol": "2.7e8, 1.5e9, 1.1e10, 3.2e10", "RPBE": "6.5e9, 1.9e10, 6.6e10, 1.3e11", "fastest_over_slowest": "24, 13, 6.2, 4.1"}}, "sites_and_saddles_in_r²SCAN+rVV10": {"terrace site": {"nearest_neighbours_A": "2 Au at 2.59, 1 Au at 2.82, 1 Au at 2.96", "distance_beyond_the_edge's_row_A": -4.74, "height_over_the_edge's_row_A": 2.06, "most_displaced_atom_of_the_slab": "Au, by 0.20 Å", "adatom's_Bader_charge_e": 0.08, "adatom's_Hirshfeld_moment_muB": 0.0, "change_in_the_work_function_eV": -0.23, "atoms_around_the_adatom_A": "Pd 0.00 0.00 0.00; Au -1.60 -0.31 -2.01; Au 1.61 -0.31 -2.01; Au 0.00 -2.54 -1.21; Au 0.00 2.03 -2.16; Au -2.94 -2.67 -1.37; Au 2.94 -2.67 -1.37"}, "saddle on the terrace": {"energy_over_the_terrace_site_eV": 0.149, "nearest_neighbours_A": "2 Au at 2.59, 1 Au at 2.79", "distance_beyond_the_edge's_row_A": -3.41, "height_over_the_edge's_row_A": 2.07, "most_displaced_atom_of_the_slab": "Au, by 0.29 Å", "adatom's_Bader_charge_e": 0.08, "adatom's_Hirshfeld_moment_muB": 0.0, "adatom's_rough_share_of_the_motion_along_the_path": 0.74, "atoms_around_the_adatom_A": "Pd 0.00 0.00 0.00; Au -1.03 -1.60 -1.75; Au 0.62 1.04 -2.30; Au 1.95 -1.33 -1.49; Au -2.30 0.92 -2.05; Au 0.57 -3.84 -1.34"}, "site at the brink": {"energy_over_the_terrace_site_eV": -0.065, "nearest_neighbours_A": "1 Au at 2.60, 2 Au at 2.62", "distance_beyond_the_edge's_row_A": -1.33, "height_over_the_edge's_row_A": 2.0, "most_displaced_atom_of_the_slab": "Au, by 0.28 Å", "adatom's_Bader_charge_e": 0.07, "adatom's_Hirshfeld_moment_muB": 0.0, "change_in_the_work_function_eV": -0.28, "atoms_around_the_adatom_A": "Pd 0.00 0.00 0.00; Au 0.00 -1.98 -1.69; Au -1.52 0.66 -2.03; Au 1.52 0.66 -2.03; Au -2.91 -1.76 -1.67; Au 2.91 -1.76 -1.67; Au 0.00 3.00 -2.50"}, "saddle of the descent by a hop": {"energy_over_the_terrace_site_eV": 0.521, "nearest_neighbours_A": "2 Au at 2.55", "distance_beyond_the_edge's_row_A": 1.09, "height_over_the_edge's_row_A": 1.67, "most_displaced_atom_of_the_slab": "Au, by 0.19 Å", "adatom's_Bader_charge_e": 0.08, "adatom's_Hirshfeld_moment_muB": 0.0, "change_in_the_work_function_eV": -0.26, "adatom's_rough_share_of_the_motion_along_the_path": 0.94, "atoms_around_the_adatom_A": "Pd 0.00 0.00 0.00; Au 1.63 0.68 -1.84; Au -1.63 0.68 -1.84; Au 0.00 3.02 -2.15; Au 1.44 -1.72 -3.47; Au -1.44 -1.72 -3.47"}, "saddle of the descent by exchange": {"energy_over_the_terrace_site_eV": 0.105, "nearest_neighbours_A": "1 Au at 2.56, 1 Au at 2.60, 1 Au at 2.77, 1 Au at 2.81", "distance_beyond_the_edge's_row_A": -0.59, "height_over_the_edge's_row_A": 1.47, "most_displaced_atom_of_the_slab": "Au, by 1.24 Å, with its neighbours 1 Pd at 2.56, 1 Au at 2.65, 1 Au at 2.67, 1 Au at 2.75, 1 Au at 3.01 Å", "adatom's_Bader_charge_e": 0.06, "adatom's_Hirshfeld_moment_muB": 0.0, "change_in_the_work_function_eV": -0.14, "adatom's_rough_share_of_the_motion_along_the_path": 0.32, "atoms_around_the_adatom_A": "Pd 0.00 0.00 0.00; Au -1.23 -1.88 -1.24; Au 1.03 1.64 -1.74; Au 2.33 -0.81 -1.25; Au -1.88 1.35 -1.58; Au 0.84 -0.93 -3.58; Au -3.70 -0.85 -1.22"}, "site at the step's foot": {"nearest_neighbours_A": "2 Au at 2.65, 2 Au at 2.72, 1 Au at 2.87", "distance_beyond_the_edge's_row_A": 2.33, "height_over_the_edge's_row_A": -0.14, "most_displaced_atom_of_the_slab": "Au, by 0.23 Å", "adatom's_Bader_charge_e": 0.06, "adatom's_Hirshfeld_moment_muB": 0.0, "change_in_the_work_function_eV": -0.07, "atoms_around_the_adatom_A": "Pd 0.00 0.00 0.00; Au -1.57 -0.16 -2.13; Au 1.57 -0.16 -2.13; Au 1.48 2.27 -0.26; Au -1.48 2.27 -0.26; Au 0.00 -2.49 -1.44; Au 0.00 2.25 -2.67; Au -2.91 -2.57 -1.56; Au 2.91 -2.57 -1.56"}, "saddle along the step's foot": {"energy_over_the_terrace_site_eV": -0.321, "nearest_neighbours_A": "1 Au at 2.55, 1 Au at 2.79, 2 Au at 2.81", "distance_beyond_the_edge's_row_A": 3.07, "height_over_the_edge's_row_A": -0.15, "most_displaced_atom_of_the_slab": "Au, by 0.41 Å", "adatom's_Bader_charge_e": 0.08, "adatom's_Hirshfeld_moment_muB": 0.0, "change_in_the_work_function_eV": -0.11, "adatom's_rough_share_of_the_motion_along_the_path": 0.79, "atoms_around_the_adatom_A": "Pd 0.00 0.00 0.00; Au 0.00 0.58 -2.49; Au 0.00 2.76 -0.41; Au -1.44 -1.85 -1.55; Au 1.44 -1.85 -1.55; Au -2.90 0.52 -2.02; Au 2.91 0.52 -2.02; Au -2.89 2.89 -0.43; Au 2.89 2.89 -0.43"}}, "clean_surface": {"work_function_eV": {"r²SCAN+rVV10": 5.18, "PBEsol": 5.22, "RPBE": 4.96}}, "free_atom": {"moment_muB": {"r²SCAN+rVV10": 0.0, "PBEsol": 0.0, "RPBE": 0.0}}, "run_times": ["r²SCAN+rVV10 relaxation of a bulk metal in the DFT code (1 atoms): 8 s on 8 vCPUs (AMD EPYC).", "r²SCAN+rVV10 relaxation of a clean slab (80 atoms): 955 s on 16 vCPUs (Intel Xeon).", "search for sites and paths on the learned potential PET-MAD-S v1.6.0 (81 atoms): 370 s on 8 vCPUs (Intel Xeon).", "r²SCAN+rVV10 single points that steer the search in the DFT code, 10 runs (81 atoms): 15 to 23 s each on one H100.", "search for sites and paths on the learned potential PET-MAD-S v1.6.0, corrected to the DFT points so far, 5 runs (81 atoms): 381 to 776 s each on 8 vCPUs (AMD EPYC, Intel Xeon).", "r²SCAN+rVV10 points that settle a minimum, and its search for lower states, in the DFT code, 3 runs (81 atoms): 45 to 51 s each on one H100.", "r²SCAN+rVV10 points that settle a saddle, and its search for lower states, in the DFT code, 4 runs (81 atoms): 44 to 80 s each on one H100.", "r²SCAN+rVV10 single point of a clean slab, with the search for lower states, in the DFT code (80 atoms): 1,278 s on 16 vCPUs (Intel Xeon).", "r²SCAN+rVV10 states of a free atom in the DFT code (1 atoms): 108 s on 8 vCPUs (AMD EPYC).", "r²SCAN+rVV10 single points for the adatom's vibrations in the DFT code, 6 runs (81 atoms): 25 to 34 s each on one H100.", "PBEsol relaxation of a bulk metal in the DFT code (1 atoms): 7 s on 8 vCPUs (AMD EPYC).", "PBEsol relaxation of a clean slab, 2 runs (80 atoms): 139 to 552 s each on 16 vCPUs (Intel Xeon).", "PBEsol single point of a clean slab, with the search for lower states, in the DFT code (80 atoms): 407 s on 16 vCPUs (AMD EPYC).", "PBEsol states of a free atom in the DFT code (1 atoms): 14 s on 8 vCPUs (AMD EPYC).", "PBEsol points that settle a minimum, and its search for lower states, in the DFT code, 3 runs (81 atoms): 34 to 48 s each on one H100.", "PBEsol points that settle a saddle, and its search for lower states, in the DFT code, 4 runs (81 atoms): 39 to 45 s each on one H100.", "PBEsol single points that steer the search in the DFT code (81 atoms): 17 s on one H100.", "RPBE relaxation of a bulk metal in the DFT code (1 atoms): 7 s on 8 vCPUs (AMD EPYC).", "RPBE relaxation of a clean slab, 2 runs (80 atoms): 68 to 495 s each on 16 vCPUs (AMD EPYC, Intel Xeon).", "RPBE single point of a clean slab, with the search for lower states, in the DFT code (80 atoms): 672 s on 16 vCPUs (Intel Xeon).", "RPBE states of a free atom in the DFT code (1 atoms): 18 s on 8 vCPUs (AMD EPYC).", "RPBE points that settle a minimum, and its search for lower states, in the DFT code, 3 runs (81 atoms): 38 to 41 s each on one H100.", "RPBE points that settle a saddle, and its search for lower states, in the DFT code, 4 runs (81 atoms): 35 to 42 s each on one H100."]}